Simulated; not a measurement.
{"formula": "VSe3", "space_group": "P2_1/m", "property": "electronic permittivity and Born charges", "method": {"name": "HSE06 perturbation theory, with the ions held, on the structure from r²SCAN+rVV10", "program": "dft", "known_error": "In our tests of HSE06 on 15 magnetic insulators, beside four in which it gave no value or didn't finish, the electronic permittivity was typically 6% from the measured one, and no crystal's mean error was much over 10%, except in two compounds of Eu, whose values were 20 and 51% too high, but no tested crystal was made of layers or chains."}, "notes": ["HSE06, or a U, can also open a gap in a crystal that is really a metal, and an insulator's response then doesn't apply to it.", "The remaining notes are on the crystal's structure and ground state.", "A non-collinear magnetic order, of which none was calculated, may be lower.", "r²SCAN+rVV10 can give a metal moments that are too large, or that the real one lacks, and can choose the wrong order."], "caution": "Some of these results are doubtful; see the notes after them.", "structure": {"cell": {"a": 10.049, "b": 3.452, "c": 10.523, "beta": 107.21}, "sites": [["V", "2e", 0.0192, 0.25, 0.3222], ["V", "2e", 0.3596, 0.25, 0.7689], ["Se", "2e", 0.1209, 0.25, 0.5908], ["Se", "2e", 0.4434, 0.25, 0.1359], ["Se", "2e", 0.5494, 0.25, 0.3656], ["Se", "2e", 0.7718, 0.25, 0.1417], ["Se", "2e", 0.7829, 0.25, 0.6432], ["Se", "2e", 0.9445, 0.25, 0.8483]], "relaxed_in": "r²SCAN+rVV10", "starting_structure": "a guess, made by putting other elements into another crystal's structure, and relaxing or resizing it with learned potentials"}, "values": {"electronic_permittivity": null, "refractive_index": null, "principal_refractive_indices": null, "birefringence": null, "reflectance_below_the_gap": null, "electronic_polarisability_Å3_per_formula_unit": null, "electronic_permittivity_tensor": null, "born_charges_e": null}, "ground_state": {"method": "r²SCAN+rVV10", "program": "dft", "energy_above_hull_meV_per_atom": 48, "magnetic_order": "antiferromagnetic"}, "notes_on_the_results": {"notes": ["No permittivity is given. In HSE06 this magnet came out with no gap, or almost none. Its states weren't searched in that functional, so that needn't be the lowest.", "The crystal has no gap in r²SCAN+rVV10, and a separate run found one of 0.08 eV in HSE06.", "The remaining notes are on the crystal's structure and ground state.", "In its magnetic order, a distortion shifts atoms by up to 0.01 Å, which is averaged out in the structure that is given.", "The ground state's bands, in r²SCAN+rVV10, touch or overlap only slightly, and that functional can close a real gap."]}, "run_times": {"this_property": ["HSE06 single point (32 atoms, 18 k-points, spin-polarised): 2.8 min on 16 vCPUs (AMD EPYC)."]}}